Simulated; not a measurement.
{"property": "adsorption energy", "adsorbate": "MeOH", "adsorbate_name": "methanol", "adsorbate_formula": "CH4O", "surface": "bare tetragonal SrTiO₃(001), SrO-ended", "series": ["Adsorption of water and the alcohols, ROH, on bare tetragonal SrTiO₃(001), SrO-ended, changing the group R", "Adsorption of MeOH on bare TiO₂ and SrTiO₃, changing the form and face"], "definition": "The energy of the slab with one adsorbate, less those of the relaxed clean slab and the free adsorbate, so that a negative one means binding. It has no zero-point, thermal or spin–orbit term.", "method": "Plane-wave PAW DFT, with a dipole correction and Gaussian smearing of 0.01 eV, extrapolated to none. r²SCAN+rVV10 relaxed the slabs at a cutoff of 570 eV with a shifted 2×2 mesh. rev-vdW-DF2, RPBE-D3, HSE06-D3 and ωB97M-V are self-consistent single points on those structures, at 510 eV (570 for ωB97M-V). D3 is the dftd3 library's, with zero damping for RPBE and Becke–Johnson damping for HSE06. The free adsorbate is in a box, at Γ. The DFT code's cutoffs are the middle of a smooth edge, and its single points have its search for lower electronic states. The slab's runs have no spin, and that with the adsorbate was tested for a magnetic state.", "slab": "The slab was cut from the bulk crystal, with 5 planes, of which the lowest 2 are held. Its back is bare and relaxed. Its cell has 24 Sr, 56 O and 16 Ti, and one adsorbate on one side, which is 0.83 per nm².", "search": "The learned potential PET-MAD with D3 proposed poses from 80 starts and 48 further moves, and a second search proposed other sites for a product. DFT took a few steps in 18 trials, and went on to relax 10. The search was for the whole molecule, and didn't look for its reactions, whose products may lie much lower. Starts were put in contact, so a barrier may lie between the gas and a structure here.", "known_errors": "Against 25 measured energies of small molecules on bare MgO, TiO₂ and ZnO, r²SCAN+rVV10 passed our check. It missed them by 0.12 eV on average (20% of their mean), always binding too strongly, and changes between like cases by 0.08 eV (23%). The other methods' errors in the energies were 9% in rev-vdW-DF2, 17% in RPBE-D3, 24% in HSE06-D3 and 19% in ωB97M-V. None of those adsorbates split or took the slab's atoms, so this case counts as unchecked. In 76 adsorptions of molecules on silicon and, less often, its oxide and nitride, mostly weak ones, the mean differences from our values corrected to CCSD(T) were 8% (0.05 eV) for r²SCAN+rVV10, 10% for rev-vdW-DF2, 12% for ωB97M-V, 15% for RPBE-D3 and 17% for HSE06-D3. In 70 random cases, two searches that were at least as thorough as this one differed by over 0.05 eV in five (by up to 1.2 eV, or about 50%), and in a sixth only one of them found a minimum with the molecule whole. So a lower structure is missed in a few per cent or more. In 25 cases, 1.3 to 2 times the area moved the energy by 0.02 eV on average (1%), and 0.19 at most. In 27 cases on nine crystalline faces, a slab half as thick again moved it by 0.01 eV on average (1%) and 0.08 at most, but on rutile TiO₂(110) the thickness moved it by up to 0.3 eV (12%).", "notes": ["This slab is the plain cut of the crystal's low-temperature form, and leaves out any reconstruction of the real face."], "outcome": "No start stayed whole when DFT relaxed it, even one that began with no bond to the surface, so there is no value for the whole adsorbate. The rest is for the lowest product of those starts or of the same at other sites, which needn't be the lowest that there is.", "energy_of_that_product_eV": {"r²SCAN+rVV10": -1.54, "rev-vdW-DF2": -1.4, "RPBE-D3": -1.44, "HSE06-D3": -1.58, "ωB97M-V": -1.51}, "agreement": "The 5 functionals agree on the sign. They span 0.18 eV, or 12% of r²SCAN+rVV10's value.", "in_r²SCAN+rVV10": {"geometry": {"about": "A bond here is a distance within 0.4 Å of the sum of two covalent radii, or 0.3 Å with H.", "binding": "It is split into CH3O (bonded to the surface's Sr) and H (bonded to the surface's O). Within the adsorbate 1 O–H bond opened.", "bonds_to_the_surface": {"adsorbate O (which had bonds to 1 C and 1 H) to surface Sr (which had bonds to 8 O)": {"ang": [2.52, 2.55], "bond_index_ICOBI": [0.13, 0.1]}, "adsorbate H (which had bonds to 1 O) to surface O (which had bonds to 4 Sr and 1 Ti)": {"ang": [0.98], "bond_index_ICOBI": [0.71]}}, "hydrogen_bonds_ang": [{"surface O–H···O": 1.64}], "height_of_its_lowest_O_over_the_outermost_O_and_Sr_ang": 1.63, "its_most_changed_bonds_free_and_adsorbed_ang": {"C–O": [[1.42, 1.382]], "C–H": [[1.095, 1.118], [1.088, 1.105], [1.095, 1.102]]}, "largest_move_in_the_slab_but_for_H_ang": {"O": 0.48}, "shortest_distance_to_its_periodic_images_ang": 8.34}, "rVV10's_term_within_the_whole_eV": -0.15, "bader_charges_e": {"net_on_the_adsorbate's_atoms": -0.22, "at_its_closest_bonds_before_and_after": {"adsorbate O (which had bonds to 1 C and 1 H)": [-1.11, -1.3], "surface Sr (which had bonds to 8 O)": [1.61, 1.63], "adsorbate H (which had bonds to 1 O)": [0.56, 0.61], "surface O (which had bonds to 4 Sr and 1 Ti)": [-1.39, -1.42]}}, "dipole_of_the_free_adsorbate_debye": 1.6, "shift_of_the_vacuum_level_on_adsorption_eV": 0.5, "structure": {"about": "In Å, from the slab's nearest atom, with z along the outward normal.", "cell_ang": [[11.005, 0.0, 0.0], [0.0, 11.005, 0.0], [0.0, 0.0, 25.0]], "adsorbate": ["C -1.83 -2.36 2.45", "O -1.54 -1.54 1.37", "H -1.41 -3.39 2.35", "H -1.44 -1.97 3.40", "H -2.92 -2.52 2.58", "H -0.45 -0.50 0.72"], "nearest_atoms_of_the_slab": ["O 0.00 0.00 0.00", "Sr -3.09 -0.38 -0.24", "Sr -0.35 -3.12 -0.23", "O -3.27 -3.26 -0.24", "Ti -0.31 -0.31 -2.21", "O -1.61 -1.73 -1.91", "Sr 2.49 -0.28 -0.36", "Sr -0.27 2.49 -0.36", "O 1.10 -1.61 -2.08", "O -1.74 0.98 -2.04", "O 0.99 1.12 -2.18", "O -0.30 -5.81 -0.18"]}}, "orbital_levels_from_the_vacuum_eV": {"about": "A thin slab's edges differ from a thick crystal's, and may be those of either face. An empty level within 1.2 eV of the vacuum is left out.", "r²SCAN+rVV10": {"clean_slab_over_the_whole_zone": {"highest_filled": -4.12, "lowest_empty": -1.72}, "free_adsorbate": {"highest_filled": -6.6}, "clean_slab_on_the_mesh": {"highest_filled": -4.13, "lowest_empty": -1.39}, "with_the_adsorbate_on_the_mesh": {"highest_filled": -4.6, "lowest_empty": -1.88, "shares_of_those_on_the_adsorbate": [0.02, 0.0]}}, "HSE06": {"clean_slab_over_the_whole_zone": {"highest_filled": -4.76, "lowest_empty": -1.23}, "free_adsorbate": {"highest_filled": -7.58}, "with_the_adsorbate_on_the_mesh": {"highest_filled": -5.26, "lowest_empty": -1.39, "shares_of_those_on_the_adsorbate": [0.01, 0.0]}}}, "runs_below": "They are those on the slab with its adsorbate, and any that ran out of memory. The references' had like inputs, and are left out with their warnings. The first steps were stopped after six on purpose, which the DFT code can call a failure.", "run_times": ["search for poses with the learned potential PET-MAD-S 1.6.0 and D3 (102 atoms): 1,204 s on 16 vCPUs (AMD EPYC).", "r²SCAN+rVV10 first steps from several poses in the DFT code, 5 runs (102 atoms): 553 to 1,517 s each on 8 vCPUs (AMD EPYC, Intel Xeon).", "r²SCAN+rVV10 relaxation, 10 runs (102 atoms): 181 to 1,550 s each on 8 vCPUs (AMD EPYC, Intel Xeon).", "relaxations with a learned potential, and not DFT (102 atoms): 15 s on one shared H100.", "r²SCAN+rVV10 single point (102 atoms): 544 s on 16 vCPUs (Intel Xeon).", "rev-vdW-DF2 and RPBE single points (102 atoms): 89 s on 8 vCPUs (AMD EPYC).", "run in the DFT code that needed more memory, 2 runs: 610 to 1,274 s each on 8 vCPUs (AMD EPYC).", "HSE06 single point (102 atoms): 1,633 s on 16 vCPUs (Intel Xeon).", "ωB97M-V single point (102 atoms): 2,662 s on 16 vCPUs (AMD EPYC)."]}